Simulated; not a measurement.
{"property": "how strain changes a hop's barrier", "host": "α-Al2O3", "formula": "Al2O3", "defect": "an interstitial Ag", "symbol": "Ag_i", "method": "Plane-wave PAW DFT, in a supercell of 190 sites with one k-point away from Γ, Gaussian smearing of 0.01 eV and no symmetry, at 0 K and without vibrations, dispersion or spin–orbit coupling. The starts are the lowest form and the highest saddle of the lowest path for long-range travel that a search with elastic bands had found in r²SCAN, without strain and with an older build. r²SCAN relaxed the atoms to 0.005 eV/Å without strain, and to 0.01 at each strain of the series. The saddle, to twice those forces, came from a minimum-mode search that tested its curvature and order once but not its ends, and was mostly followed by relaxations across that mode and our own Newton steps along it. HSE06 and PBEsol each moved the atoms again, without strain. Each method has its own lattice and elastic constants, and its cutoff's middle is 570 eV in r²SCAN, 510 eV in HSE06 and 510 eV in PBEsol. Each relaxed cell was searched for lower electronic states, with an open shell's net spin held. A strained one starts from the unstrained structure and magnetic order, so another form may come lower under strain. Dipoles come from the stress less the perfect supercell's, averaged over the defect's own symmetry. Charged formation energies have Kumagai and Oba's correction, with r²SCAN's static permittivity and its slope in the strain. Their dipoles take the band edge's own slope, in place of the program's estimated offset. A barrier is a plain difference of energies.", "known_error": "This kind missed its check against measurements. The main methods missed five measured migration volumes, all small, by 93% of their mean size on average. Only one was in a host with a gap, germanium, where r²SCAN has the right sign but over twice the size. No saddle's anisotropy was checked. A migration volume can depend on the supercell's size, mostly in oxides and Ge. In r²SCAN a larger supercell changed 13 of 77 migration volumes by over 10% and 0.5 Å³, with a median of 19% among those. Ten of them were among the 32 in oxides, and two among the five in Ge.", "definitions": "Strain and stress are positive in tension. The conventional cell's a lies along x and its b in the plane of x and y, and tensors are listed as xx, yy, zz, yz, xz and xy. The elastic dipole is minus the formation energy's slope in the strain, with the atoms' chemical potentials fixed. The relaxation volume is that energy's slope in the pressure, where 1 Å³ is 6.24 meV/GPa. It's the crystal's change of volume at a fixed number of sites. An atom's listed neighbours are only its nearest, and may leave out bonds that are over about a tenth longer. A charged defect's values depend on where its electrons go, and have the Fermi level tied to the valence band's top unless they name the conduction band. Where a strain splits either edge, dipoles and slopes take its mean. The barrier is the saddle's energy over the lowest form's, which needn't lie beside it, and leaves out the defect's formation. The migration dipole is the saddle's less the mean over the lowest form's orientations, and a positive migration volume means that pressure raises the barrier. Under biaxial strain the crystal is a film on the named plane with a free face, and under uniaxial stress a bar along the named direction with free sides, both by linear elasticity. Slopes are for the printed orientation under each equivalent plane or direction. The series takes at each sign the one that lowers the energy most, as if the defect could turn, and does so for the form and the saddle separately, so it gives the easiest copy of this hop, which needn't be enough for long-range travel. The barrier's slopes hold only while a strain splits the lowest form's orientations by less than kT.", "notes": ["In its lowest form the added Ag has taken a site of Al, and the atom between the sites is the Al that it ousted.", "Another saddle on the path lay within 0.15 eV of this one, and could become the highest under strain.", "This charge needn't be the stable one at a given Fermi level.", "All the methods share a supercell and k-point that needn't have the host's symmetry. Where an unpaired electron has nearly equal orbitals to choose from, that can pick one or turn the dipole."], "host_crystal": {"space_group": "R-3c", "a_b_c_Å": {"r²SCAN": [4.759, 4.759, 12.996], "HSE06": [4.753, 4.753, 12.98], "PBEsol": [4.774, 4.774, 13.014]}, "volume_per_atom_Å3": {"r²SCAN": 8.5, "HSE06": 8.46, "PBEsol": 8.56}, "bulk_modulus_GPa": {"r²SCAN": 255, "HSE06": 258, "PBEsol": 242}, "elastic_constants_in_r²SCAN_GPa": {"C11": 499, "C12": 162, "C13": 119, "C14": 22, "C24": -22, "C33": 503, "C44": 150, "C56": 22, "C66": 168}, "band_gap_eV": {"r²SCAN": 7.15, "HSE06": 8.17, "PBEsol": 6.04}, "gap_under_pressure_meV_per_GPa": {"r²SCAN": 49.6, "HSE06": 51.3, "PBEsol": 49.4}}, "lowest_form": {"charge": 2, "net_spin_μB": 1, "structure_in_r²SCAN": {"point_group_within_0.04_Å": "1", "in_words": "One Ag has 5 O at 2.02 to 2.23 Å, 1 O at 2.40 Å and 4 Al at 2.79 to 2.90 Å, and lies 0.21 Å from a site of Al, which in the perfect crystal has 6 neighbours at a mean 1.91 Å. One Al lies between the sites, with 6 O at 1.83 to 1.90 Å and 2 Al at 2.31 to 2.33 Å. The host's other largest moves are Al by 0.40 Å, Al by 0.39 Å, O by 0.36 Å and O by 0.33 Å. The largest moments, in μB, are 0.48 on Ag, 0.16 on O and 0.12 on O.", "nearest_atoms_Å": ["Al -1.22 0.71 -0.23", "Ag 1.22 -0.71 0.23", "O -0.75 -0.62 0.93", "O -0.43 2.00 0.83", "O -2.03 -0.59 -1.29", "O 0.23 0.76 -1.38", "O -1.97 2.06 -1.29", "O -2.79 0.79 0.83", "O 1.96 1.03 0.93", "O 2.30 -2.34 0.92", "O 0.37 -1.97 -1.39", "O 2.71 -0.70 -1.43", "Al -1.20 0.73 -2.54", "Al -1.24 0.72 2.09", "Al 3.56 -2.06 -0.47", "Al 1.21 -0.71 -2.61", "Al -1.21 -2.12 -0.48"]}, "Bader_charges_and_volumes_in_r²SCAN": "Ag +1.00 e and 12.4 Å³; Al +2.58 e and 2.8 Å³; the perfect host's Al +2.60 e and 3.1 Å³; the perfect host's O -1.73 e and 12.1 Å³", "elastic_dipole_eV": {"r²SCAN": [24.4, 23.6, 55.5, -0.1, 1.2, -3.9], "HSE06": [23.4, 23.7, 54.9, -0.2, 1.6, -4.0], "PBEsol": [22.4, 21.8, 53.3, -0.4, 1.2, -3.5]}, "relaxation_volume_Å3": {"r²SCAN": 22.1, "HSE06": 21.6, "PBEsol": 22.0}, "relaxation_volume_with_the_Fermi_level_at_the_conduction_band_Å3": {"r²SCAN": 38.0, "HSE06": 38.0, "PBEsol": 37.9}}, "saddle": {"charge": 2, "net_spin_μB": 1, "structure_in_r²SCAN": {"point_group_within_0.04_Å": "1", "in_words": "One Ag has 5 O at 2.05 to 2.15 Å, 1 Al at 2.28 Å, 1 O at 2.37 Å, 1 Al at 2.52 Å and 2 Al at 2.87 to 2.91 Å, and lies 0.42 Å from a site of Al, which in the perfect crystal has 6 neighbours at a mean 1.91 Å. One Al lies between the sites, with 3 O at 1.71 to 1.72 Å. One Al lies between the sites, with 6 O at 1.84 to 1.93 Å, 1 Ag at 2.28 Å and 1 Al at 2.31 Å. A site of Al, which in the perfect crystal has 6 neighbours at a mean 1.91 Å, is empty, with 5 O at 1.96 to 2.04 Å and 1 O at 2.23 Å from its middle. The host's other largest moves are O by 0.54 Å and Al by 0.38 Å. The largest moments, in μB, are 0.45 on Ag, 0.15 on O, 0.15 on O and 0.10 on O.", "nearest_atoms_Å": ["Al 1.32 -0.69 -1.40", "Al -1.31 0.77 2.02", "Ag -1.10 0.58 -0.24", "O -0.36 -0.72 -1.70", "O 1.91 -2.29 -1.24", "O 2.01 0.87 -1.20", "O 0.34 0.72 1.21", "O -2.06 2.24 1.14", "O -2.84 0.78 3.13", "O -0.51 2.05 3.18", "O -0.61 -0.62 3.13", "O -2.20 -0.68 1.11", "O 2.61 -0.65 0.98", "O 0.31 -1.93 1.02", "O -0.54 2.16 -1.44", "O -2.82 0.63 -1.42", "Al -1.29 0.71 4.33", "Al -1.30 0.69 -2.75", "Al -3.69 -0.66 -0.41", "Al -1.26 3.48 -0.39"]}, "Bader_charges_and_volumes_in_r²SCAN": "Ag +0.91 e and 11.9 Å³; Al +2.58 e and 3.5 Å³; Al +2.58 e and 2.9 Å³", "elastic_dipole_eV": {"r²SCAN": [23.6, 31.2, 71.2, 6.5, -3.0, -0.3], "HSE06": [23.1, 30.6, 70.6, 6.4, -3.1, -0.4], "PBEsol": [22.2, 29.5, 67.1, 6.2, -3.0, -0.4]}, "relaxation_volume_Å3": {"r²SCAN": 26.9, "HSE06": 26.4, "PBEsol": 26.9}, "relaxation_volume_with_the_Fermi_level_at_the_conduction_band_Å3": {"r²SCAN": 42.8, "HSE06": 42.8, "PBEsol": 42.8}}, "hop": {"largest_moves_between_its_ends": "Al by (0.1, 0.1, -1.4) Å", "barrier_eV": {"r²SCAN": 2.12, "HSE06": 2.09, "PBEsol": 1.95}, "migration_dipole_eV": {"r²SCAN": [-0.4, 7.3, 15.8, 6.5, -3.0, -0.3], "HSE06": [-0.4, 7.1, 15.8, 6.4, -3.1, -0.4], "PBEsol": [0.2, 7.5, 13.9, 6.2, -3.0, -0.4]}, "migration_volume_Å3": {"r²SCAN": 4.9, "HSE06": 4.9, "PBEsol": 4.9}, "slopes_of_the_barrier": {"meV_per_%_of_biaxial_strain": {"(0 0 1)": {"r²SCAN": 5, "HSE06": 9, "PBEsol": -7}}, "meV_per_%_of_strain_under_uniaxial_stress": {"[1 0 0]": {"r²SCAN": 64, "HSE06": 63, "PBEsol": 55}, "[0 1 0]": {"r²SCAN": -28, "HSE06": -27, "PBEsol": -31}, "[1 1 0]": {"r²SCAN": -30, "HSE06": -27, "PBEsol": -32}}}, "classical_rates_with_an_assumed_prefactor_of_1e13_per_s": {"at_400_°C": {"log10_of_hops_per_s": {"r²SCAN": -2.9, "HSE06": -2.7, "PBEsol": -1.6}, "factor_at_1_GPa_of_pressure": {"r²SCAN": 0.59, "HSE06": 0.59, "PBEsol": 0.59}, "range_of_the_methods_in_decades": 1.3}, "at_1000_°C": {"log10_of_hops_per_s": {"r²SCAN": 4.6, "HSE06": 4.7, "PBEsol": 5.3}, "factor_at_1_GPa_of_pressure": {"r²SCAN": 0.76, "HSE06": 0.76, "PBEsol": 0.75}, "range_of_the_methods_in_decades": 0.7}}}, "agreement_of_the_methods": "Each of the defect's volumes and slopes has 3 methods. Of the 9 that aren't close to zero, they differ on the sign of 1 (the biaxial slope for the barrier on (0 0 1)), and their range is a median 2% of the largest size.", "series_in_r²SCAN": {"hydrostatic_pressure": {"volume_change_%": [-1.5, 0.0, 1.5], "pressure_GPa": [3.96, 0.0, -3.71], "lowest_form": {"mean_distance_from_Ag_to_its_5_nearest_O_Å": [2.115, 2.126, 2.137]}, "saddle": {"mean_distance_from_Ag_to_its_5_nearest_O_Å": [2.076, 2.086, 2.096]}, "barrier_eV": [2.241, 2.122, 2.005]}, "biaxial_strain_on_(0 0 1)": {"strain_%": [-2.0, -1.0, 0.0, 1.0, 2.0], "stress_GPa": [-12.97, -6.27, 0.0, 5.85, 11.31], "volume_change_per_unit_strain": 1.53, "lowest_form": {"mean_distance_from_Ag_to_its_5_nearest_O_Å": [2.102, 2.114, 2.126, 2.138, 2.15]}, "saddle": {"mean_distance_from_Ag_to_its_5_nearest_O_Å": [2.071, 2.079, 2.086, 2.094, 2.104]}, "barrier_eV": [2.088, 2.111, 2.122, 2.12, 2.104]}, "uniaxial_stress_along_[1 0 0]_unless_another_is_named": {"strain_%": [-1.0, 0.0, 1.0], "stress_GPa": [-4.31, 0.0, 4.23], "volume_change_per_unit_strain": 0.54, "lowest_form": {"direction": ["[1 1 0]", null, "[0 1 0]"], "mean_distance_from_Ag_to_its_5_nearest_O_Å": [2.121, 2.126, 2.129]}, "saddle": {"direction": ["[1 0 0]", null, "[1 1 0]"], "mean_distance_from_Ag_to_its_5_nearest_O_Å": [2.083, 2.086, 2.091]}, "barrier_eV": [2.104, 2.122, 2.137]}}, "run_times": ["r²SCAN relaxation and search for lower states of the perfect supercell, in the DFT code (190 atoms): 118 s on 8 vCPUs (AMD EPYC).", "r²SCAN relaxation and search for lower states, in the DFT code (191 atoms): 661 s on 8 vCPUs (Intel Xeon).", "r²SCAN relaxations and searches for lower states under strain of the perfect supercell, in the DFT code, 5 runs (190 atoms): 191 to 291 s each on 8 vCPUs (AMD EPYC).", "r²SCAN relaxations and searches for lower states under strain, in the DFT code (191 atoms): 1,631 s on 8 vCPUs (AMD EPYC).", "r²SCAN saddle search and search for lower states, in the DFT code (191 atoms): 1,473 s on 8 vCPUs (AMD EPYC).", "r²SCAN saddle searches and searches for lower states under strain, in the DFT code (191 atoms): 4,619 s on 8 vCPUs (Intel Xeon).", "HSE06 relaxation and search for lower states of the perfect supercell, in the DFT code (190 atoms): 35 s on one H200.", "HSE06 relaxation and search for lower states, in the DFT code (191 atoms): 34 s on one H100.", "HSE06 saddle search and search for lower states, in the DFT code (191 atoms): 55 s on one H100.", "PBEsol relaxation and search for lower states of the perfect supercell, in the DFT code (190 atoms): 55 s on 8 vCPUs (AMD EPYC).", "PBEsol relaxation and search for lower states, in the DFT code (191 atoms): 147 s on 8 vCPUs (AMD EPYC).", "PBEsol saddle search and search for lower states, in the DFT code (191 atoms): 228 s on 8 vCPUs (AMD EPYC)."]}